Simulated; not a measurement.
{"formula": "Ca5AgAu4", "space_group": "P4/mmm", "property": "optical response and colour of a metal", "method": {"name": "r²SCAN", "program": "dft", "known_error": "In our tests on 21 metals, its reflectance near 633 nm missed the measured one by 4 percentage points in the median, but by 19 to 28 in copper, TiN and AuAl₂, and in an earlier test by 38 in VN."}, "notes": ["The spectrum is that of independent particles, without local fields or spin–orbit coupling. The free electrons' damping isn't calculated, but taken as 0.1 eV. The transitions between bands are smeared by 0.1 eV, and their lifetimes, which would smooth peaks and dips, are left out.", "A reflectance is a flat surface's at normal incidence, and the colour is that of its mirror reflection in daylight. They and ε are means over polarisations. The film is free-standing and has that mean ε, and the sunlight is AM1.5G. The sphere is far smaller than the wavelength, and a value for a range is a mean over photon energy.", "r²SCAN puts the filled d bands of Au too high, so any transitions from them begin too low, in a true metal by some tenths of an eV.", "The lowest plasmon is taken as the first energy at which ε₁ rises through zero with an ε₂ under 2, or under 5 if that zero is sharp. The strongest peak of energy loss can lie far higher. Over 8 eV ε₁ often grazes zero, so the plasmon can be many eV wide, and another zero could have counted. Its energy hasn't been tested against measurement."], "values": {"unscreened_plasma_energy_of_free_electrons_eV": 6.39, "polarisation_of_plasmon_and_onset": "none, as they are those of the mean ε", "lowest_plasmon_eV": 10.68, "interband_onset_eV": null, "reflectance_percent": {"450 nm": 46, "550 nm": 50, "633 nm": 56, "650 nm": 58}, "permittivity_at_633_nm": {"ε1": -4.7, "ε2": 6.3}, "interband_ε2": {"0.5 eV": 6.2, "0.75 eV": 2.5, "1 eV": 2.4, "1.25 eV": 2.5, "1.5 eV": 3.4, "2 eV": 5.9, "3 eV": 5.4, "5 eV": 5.6}, "plasmonic_quality_−ε1/ε2_at_633_nm": 0.74, "colour_CIELAB": {"L*": 76, "a*": 4, "b*": 5, "C*": 6}, "sunlight_absorbed_by_an_opaque_piece_percent": 30, "daylight_through_a_10_nm_film_percent": 51, "width_of_hyperbolic_range_eV": 0.0, "absorption_of_a_small_sphere_in_water_um2_per_um3": {"400 to 700 nm": 41, "700 to 1350 nm": 6.8}, "mean_interband_ε2_from_800_to_2500_nm": 2.9}, "structure": {"cell": {"a": 3.623, "c": 18.111}, "sites": [["Ca", "1a", 0, 0, 0], ["Ca", "2g", 0, 0, 0.1982], ["Ca", "2g", 0, 0, 0.3945], ["Ag", "1d", 0.5, 0.5, 0.5], ["Au", "2h", 0.5, 0.5, 0.0992], ["Au", "2h", 0.5, 0.5, 0.2986]], "relaxed_in": "r²SCAN", "starting_structure": "a calculated one from the Alexandria database"}, "ground_state": {"method": "r²SCAN", "program": "dft", "energy_above_hull_meV_per_atom": 36, "magnetic_order": "none"}, "notes_on_the_results": {"notes": ["The free electrons' plasma energy is 6.39 eV (6.4 across c and 6.5 along c). The mean ε₁ first rises through zero at 3.81 eV, but with an ε₂ of 3.5 that is too damped to count as a plasmon. With such a loss a zero counts only if its width is under a fifth of its energy, and this one's width is 1.48 eV. The lowest zero that is sharp, or has little loss, is the plasmon at 10.68 eV.", "Up to 8 eV, the mean ε₂ of the transitions between bands has local peaks of 6.5 at 2.5 eV, 5.6 at 5.0 eV and 4.6 at 7.4 eV. It is already over 1 at 0.3 eV, the lowest energy that is looked at, so no onset is given. A clear window, in which it stays under 1 just above the plasmon, is looked for only where the plasmon lies under 5 eV.", "At 633 nm, depending on the polarisation, it reflects 58% across c and 52% along c, a contrast of 6 points.", "Between 0.5 and 5 eV, a small sphere of it in water absorbs with its most prominent peak at 3.56 eV, where its cross-section for each volume is 72 μm² per μm³ and ε is −1.2 + 3.9i. The sphere's plasmon needs ε₁ near −3.5 and a small ε₂.", "From 5.56 eV to 5.85 eV, ε₁ is negative for one polarisation and positive for another, and that is the widest of several such stretches. But to count as hyperbolic it has to be larger in size than ε₂ in both, and no such range is 0.05 eV wide. Within that stretch it comes nearest at 5.67 eV, where ε is 0.09 + 3.6i across c and −0.09 + 3.7i along c."]}, "run_times": {"this_property": ["r²SCAN single point with independent-particle optics (10 atoms, 288 k-points, 168 bands, k·p interpolation between the k-points): 1.9 min on 4 vCPUs (AMD EPYC)."]}}